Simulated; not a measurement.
{"formula": "W3Se4S2", "space_group": "P-6m2", "property": "point defect", "of": {"defect": "S on W's site", "site": ["W", "2h", "1/3", "2/3", 0.3197]}, "method": {"name": "HSE06 supercell at one k-point, with the atoms held where r²SCAN+rVV10 left them after a search in PBEsol, and corrected for its size", "program": "VASP 6.6.1, with our DFT code for the band gap and the permittivities, and pydefect 0.10.1 for the correction"}, "notes": ["Charges from +2 to −2 were calculated, in a supercell of 81 atoms whose images lie 9.8 Å apart. There, at one mean-value k-point, away from Γ, VASP relaxed 20 defect structures with PBEsol, and then, with r²SCAN+rVV10, the best at each charge that the defect held. A relaxation stops, often at its first step in the second functional, once it is predicted to gain under 4 meV more in the first or 8 meV in the second, and that gain is counted. One that runs out of steps may have up to 50 meV left. The size correction (after Kumagai and Oba) uses a static permittivity of 5.3 to 13.9 by axis. Of two sites it is on the one that is lowest at a charge of +2, by 0.80 eV in PBEsol. Its other charges were started only there, and on another site its levels may differ.", "The remaining notes are on the crystal's structure and ground state.", "With spin–orbit coupling a gap in r²SCAN+rVV10 is usually too narrow, so it needn't be nearer the real one than the gap without."], "caution": "Some of these results are doubtful; see the notes after them.", "values": {"stable_charges": null, "transition_levels": null}, "structure": {"cell": {"a": 3.253, "c": 20.001}, "sites": [["W", "1a", 0, 0, 0], ["W", "2h", "1/3", "2/3", 0.3197], ["Se", "2g", 0, 0, 0.2356], ["Se", "2g", 0, 0, 0.4038], ["S", "2h", "1/3", "2/3", 0.0768]], "relaxed_in": "r²SCAN+rVV10", "starting_structure": "a calculated one from the Alexandria database"}, "ground_state": {"method": "r²SCAN+rVV10", "program": "our DFT code", "energy_above_hull_meV_per_atom": 21, "magnetic_order": "none"}, "notes_on_the_results": {"notes": ["The perfect crystal gains by a distortion that a defect or a carrier set off in another calculation, so it is probably unstable at 0 K, and these numbers are for the undistorted form.", "VASP then ran HSE06 on four of the defect's structures and on the perfect cell, with the atoms held. Those are the states that were stable in r²SCAN or might become so, and the hybrid hasn't tested any other charge. The valence-band top is the perfect cell's highest level, moved by r²SCAN's step from its k-point to the true top, and the gap of 1.1 eV is HSE06's by our DFT code. These values leave out spin–orbit coupling, which narrows the ground state's gap by 0.14 eV.", "Its levels in HSE06 aren't settled, since not every run finished soundly.", "Counting from the valence-band top, the study from r²SCAN+rVV10's energies, in the same gap, has (+1/0) at 0.21 eV; (0/−1) at 1.00 eV.", "These further numbers aren't settled. By HSE06's own states, at +1, 0 and −1, (+1/0) lies 0.21 eV above the valence-band top.", "The remaining notes are on the crystal's structure and ground state.", "At its size, the gap in r²SCAN+rVV10 is typically 20 to 40% too narrow, by our tests, and can be under half the real one."], "on_the_method": {"known_error": "This sort of defect wasn't checked systematically, but donors' levels deeper than 0.1 eV were 0.3 eV from measured ones on average, and anion vacancies' 0.5 eV."}}, "run_times": {"this_property": ["Our DFT code, r²SCAN single point, 2 runs (9 atoms): 12 s (98 k-points) and 19 s (288 k-points) on 4 vCPUs (AMD EPYC).", "Our DFT code, r²SCAN single point with band energies, 3 runs (9 atoms, 200 k-points): from 18 s (bands at 6 k-points) to 24 s (bands at 79 k-points) on 4 vCPUs (AMD EPYC), summing to 65 s.", "Our DFT code, HSE06 single point with band energies (9 atoms, 128 k-points, bands at 3 k-points): 1.8 min on 16 vCPUs (Intel Xeon).", "Our DFT code, HSE06 single point (9 atoms, 128 k-points): 55 s on 16 vCPUs (Intel Xeon).", "Our DFT code, r²SCAN single point with band energies (9 atoms, 162 k-points, bands at 4 k-points): 13 s on 4 vCPUs (Intel Xeon).", "Our DFT code, r²SCAN DFPT Γ-point phonons, permittivity and Born charges with their ground state (9 atoms, 200 k-points, further k-points of its own for the field's response): 65 s on 16 vCPUs (Intel Xeon).", "pydefect, finite-size charge corrections, 20 runs: 2 to 4 s each on 4 vCPUs, summing to 56 s.", "Its runs, timed or not, include those on the perfect crystal, and the semilocal search for the defect's structures."]}}